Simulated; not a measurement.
{"step": "CCHCHCHO* → CCHCCHO* + H*", "face": "Mo(321)", "about": "Part of a network of reactions for the thermal atomic layer deposition of Mo on itself. The slab was cut from the crystal at rev-vdW-DF2's lattice (a = 3.149 Å), and is 8.2 Å thick, with its lowest 45% of atoms held. It has narrow (110) terraces, between close-packed steps. In rev-vdW-DF2's tests of this slab with Cl, CO and an adatom, a finer k-mesh than the energies' moved an energy of adsorption by up to 0.02 eV (0.9%), a wider cell (where the site was the same) by 0.010 eV (0.5%), and more held layers by 0.007 eV (0.4%), where the percentages are of those energies' mean size.", "method": "Plane-wave PAW DFT in our DFT code. rev-vdW-DF2 made the structures and vibrations, from starts that learned potentials proposed, and r²SCAN+rVV10, optB88-vdW and RPBE are single points on those structures. optB88-vdW is close kin to rev-vdW-DF2, so their agreement shows little, and RPBE has no dispersion, so it binds large fragments too weakly. A star marks what is adsorbed. Each fragment is alone in its cell on a clean face, where a film that grows is crowded and rough. Energies are electronic, with no zero-point energy unless they say so. The slab is Mo66, with its lowest 30 atoms held, in a cell of 1.11 nm² by 25 Å, with a dipole correction. Its k-mesh is 2×2 shifted for structures and 3×3 for energies, which are extrapolated from a Gaussian smearing of 0.2 eV. Each energy had a search for lower electronic states. rev-vdW-DF2's also tested for a magnet, and the other methods have spin only where it found one. Wavenumbers are with the slab held still, so by the reduced mass the stretch of a bond to one of its atoms is too low, by up to about half where that atom is much the lighter. Reactants and products are each at their lowest found, and apart, from runs that aren't among those timed here. Atoms count as bonded within 1.22 times the sum of their covalent radii plus 0.1 Å, and hollows of different stacking aren't told apart.", "search": "The learned potential PET-MAD began 18 scans and 40 guesses with the bonds half made, and refined the lowest, which it also tried at 24 other places. Another learned potential climbed from 32 copies of the lowest tops. DFT tried 2 of the lowest paths, and a lower one may exist. Moves between sites and conformers are taken to be faster than the step. One calculator jumped between all these structures, which is the likely cause of any warning on its trajectory's energy.", "known_errors": ["Against 15 barriers of small molecules on Ru, Rh, Ir and NiAl, derived from measurements (three are those of functionals that match molecular beams, one of them RPBE), the mean absolute error was 0.41 eV (46% of the mean size) in rev-vdW-DF2, 0.50 (55%) in r²SCAN+rVV10, 0.35 (39%) in optB88-vdW and 0.16 (18%) in RPBE. On average rev-vdW-DF2 put the 7 from the gas 0.56 eV (77%) too low, the 5 splittings on the surface 0.29 eV (31%) too low and the 3 recombinations 0.28 eV (22%) too high. In rev-vdW-DF2, 29 differences between them of over 0.2 eV (0.87 on average) were 58% off, and 86% had the right sign. So rev-vdW-DF2 missed our pass mark (0.2 eV and 25%, with differences under 50% off and 85% right in sign). RPBE met it. Trends between faces are barely tested. No measured case had a halogen, a precursor or a large ligand, or was on Mo or a silicide.", "A random 162 steps were searched again on PET-MAD alone, about three times as hard and from another seed. In rev-vdW-DF2 its top was over 0.1 eV lower (about 14% of a typical barrier) in 24, and that much higher in 11. Only 10 of the lower ones were converged saddles that lead to the products, and those were at most 0.5 eV lower.", "As a test of the program alone, VASP made r²SCAN+rVV10 single points on the same structures for 1099 steps of smaller fragments without spin. Its barriers differed from our DFT code's by a mean 0.004 eV (0.6% of their mean size), and by at most 0.03."], "outcome": "The top is a saddle that was converged on DFT's forces, with a negative curvature along its mode. DFT relaxations from its two sides gave the structures before and after it. Those could stop at 0.05 eV/Å, so either may be a shelf and no true minimum.", "top_above_the_reactants_eV": {"rev-vdW-DF2": 0.53, "r²SCAN+rVV10": 0.64, "optB88-vdW": 0.55, "RPBE": 0.31, "range": "0.33 eV, 65% of their mean size (0.11 eV without RPBE)"}, "reaction_energy_eV": {"rev-vdW-DF2": -0.45, "r²SCAN+rVV10": -0.45, "optB88-vdW": -0.48, "RPBE": -0.75, "range": "0.30 eV, 56% of their mean size (0.03 eV without RPBE)", "signs": "agree"}, "rates": {"about": "By transition-state theory, at kT/h over the highest in free energy of the top and the two sides, with no tunnelling, diffusion or count of equivalent paths. Where two fragments meet, a constant is per site, and is to be multiplied by both coverages. The adsorbate's atoms vibrate harmonically on a rigid slab, with imaginary modes and those under 50 cm⁻¹ raised to that, which understates the entropy of what is loosely bound.", "°C": [200, 300, 400], "forward": {"rev-vdW-DF2_zero_point_change_to_the_top_eV": -0.15, "rev-vdW-DF2_prefactor_over_the_top_at_300_°C_per_s": "1.4e+13", "log10_rate_constant_per_s": {"rev-vdW-DF2": [9.0, 9.8, 10.3], "r²SCAN+rVV10": [7.8, 8.8, 9.5], "optB88-vdW": [8.8, 9.6, 10.2], "RPBE": [11.3, 11.7, 12.0], "range": [3.5, 2.9, 2.5], "range_without_RPBE": [1.2, 1.0, 0.8]}}, "backward": {"rev-vdW-DF2_zero_point_change_to_the_top_eV": -0.04, "rev-vdW-DF2_prefactor_over_the_top_at_300_°C_per_s": "1.0e+13", "log10_rate_constant_per_s": {"rev-vdW-DF2": [2.9, 4.7, 6.0], "r²SCAN+rVV10": [1.8, 3.8, 5.2], "optB88-vdW": [2.4, 4.3, 5.7], "RPBE": [2.2, 4.1, 5.5], "range": [1.1, 0.9, 0.8], "range_without_RPBE": [1.1, 0.9, 0.8]}}}, "in_rev-vdW-DF2": {"apart": {"CCHCHCHO*": "C to 3 Mo (×2); C to 2 Mo; C to 1 Mo; O to 3 Mo", "CCHCCHO*": "C to 4 Mo; C to 1 Mo (×2); C to 3 Mo; O to 2 Mo", "H*": "H to 2 Mo"}, "along_the_path": {"before": {"eV_against_the_top_on_the_structures_mesh": -0.46, "parting_C4–H5_Å": 1.15, "bonded": "C to 4 Mo; C to 1 Mo (×2); C to 2 Mo; H to 1 Mo; O to 2 Mo"}, "top": {"eV_against_the_top_on_the_structures_mesh": 0.0, "parting_C4–H5_Å": 1.67, "bonded": "C to 4 Mo; C to 1 Mo (×2); C to 2 Mo; H to 1 Mo; O to 2 Mo"}, "after": {"eV_against_the_top_on_the_structures_mesh": -0.89, "parting_C4–H5_Å": 3.08, "bonded": "C to 4 Mo; C to 1 Mo (×2); C to 3 Mo; H to 3 Mo; O to 2 Mo"}}, "at_the_top": {"bonds_to_the_slab_Å": {"C1–Mo(s)": [2.15, 2.2, 2.3, 2.3], "C2–Mo(s)": [2.26], "C4–Mo(s)": [2.22, 2.33], "H5–Mo(s)": [1.8], "C6–Mo(s)": [2.27], "O8–Mo(s)": [2.08, 2.2]}, "own_bonds_Å": {"C1–C2": 1.45, "C2–H3": 1.1, "C2–C4": 1.44, "C4–C6": 1.45, "C6–H7": 1.1, "C6–O8": 1.37}, "bader_charge_e": -2.16, "bader_charges_e": {"C1": -0.87, "C2": -0.14, "H3": 0.04, "C4": -0.36, "H5": -0.15, "C6": 0.36, "H7": 0.06, "O8": -1.11}, "work_function_eV": {"clean": 4.45, "with_it": 4.31}, "d_band_centre_of_the_bonded_atoms_when_clean_eV": -0.19, "largest_move_of_a_slab_atom_Å": 0.13, "wavenumbers_cm-1": "922i 191 227 239 326 338 372 393 414 441 511 534 626 739 784 1051 1077 1114 1157 1268 1302 1618 2985 3021", "structure_Å": "C1 0.00 0.00 0.23; C2 0.66 0.78 1.26; H3 1.16 0.30 2.11; C4 0.72 2.21 1.09; H5 -0.77 2.97 0.96; C6 1.60 3.03 1.89; H7 2.01 2.71 2.86; O8 1.62 4.39 1.69; Mo(s) -1.12 0.69 -1.47; Mo(s) 0.94 -1.25 -1.46; Mo(s) 1.78 1.13 -0.67; Mo(s) -1.08 -1.91 0.01; Mo(s) -0.16 3.16 -0.71; Mo(s) 2.84 3.56 0.06; Mo(s) 0.82 5.50 0.11"}}, "run_times": ["a search for a fragment's poses with the learned potential PET-MAD (74 atoms): 383 s on 16 vCPUs (AMD EPYC).", "a search for a step's saddles with the learned potential PET-MAD (74 atoms): 433 s on 16 vCPUs (Intel Xeon).", "rev-vdW-DF2 search for a saddle and its ends in our DFT code, with the learned potential PET-MAD choosing the steps (74 atoms): 1,431 s on 16 vCPUs (Intel Xeon).", "rev-vdW-DF2 relaxation of a slab in our DFT code (66 atoms): 29 s on 16 vCPUs (AMD EPYC).", "rev-vdW-DF2 single point on a slab in our DFT code, with a search for lower electronic states, 3 runs (66 to 74 atoms): 16 to 410 s each on 16 vCPUs (AMD EPYC).", "r²SCAN+rVV10 single point on a slab in our DFT code, with a search for lower electronic states, 2 runs (66 to 74 atoms): 117 to 349 s each on 16 vCPUs (AMD EPYC, Intel Xeon).", "optB88-vdW single point on a slab in our DFT code, with a search for lower electronic states, 2 runs (66 to 74 atoms): 36 to 89 s each on 16 vCPUs (AMD EPYC, Intel Xeon).", "RPBE single point on a slab in our DFT code, with a search for lower electronic states, 2 runs (66 to 74 atoms): 34 to 52 s each on 16 vCPUs (AMD EPYC).", "searches for saddles and their ends with a learned potential, and not DFT (74 atoms): 21 s on one shared H100.", "rev-vdW-DF2 force constants of an adsorbate by finite differences in our DFT code, 2 runs (74 atoms): 390 to 472 s each on 16 vCPUs (AMD EPYC, Intel Xeon)."]}